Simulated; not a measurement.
{"formula": "TiO2", "space_group": "I4_1/amd", "property": "a dopant's or impurity's charge states, levels and formation energy", "of": {"defect": "Ca on Ti's site"}, "series": ["Guests on Ti's site in TiO2 (I4_1/amd)", "Ca on Ti's site in different crystals"], "results": {"r²SCAN": {"method": {"name": "r²SCAN supercell at one k-point, searched from several starting structures in PBEsol, corrected for its size, and set against HSE06's band edges, with the energies of the states that are stable or nearly so from a larger supercell of 144 atoms", "program": "VASP 6.6.1 for the supercells and the alignment of the band edges, and our DFT code for the host's permittivities, gap in HSE06 and competing phases, with our own scripts for the search, the relaxations and the size correction", "known_error": "As it's run here, against 16 measured levels of s and p elements on a site (12 in Si or Ge), this method was 0.09 eV off on average, or 7% of the gap (34% at worst), where guessing mid-gap is 31% off. That passed our mark. It gave no value for 2 more. The tests of the method as it's run here weren't blind: the calculation, and our rules for which values count, were refined after results on those cases had been seen, though nothing was fitted to them. Formation energies were checked only for 8 interstitial 3d metals in Si, and were 0.43 eV (16%) from measured ones on average, and mostly too low.", "formation_energies": "They are VASP's, all lowered by 0.13 eV, which is our DFT code's difference from it on single points at a charge of −2, each with its own elements. That is because VASP's PAW files here are lighter."}, "values": {"host_band_gap_in_HSE06_eV": 3.63, "stable_charges": [0, -2], "further_charges_may_be_stable": true, "transition_levels": [{"charges": "0/-2", "above_valence_band_eV": 1.07, "below_conduction_band_eV": 2.56}], "formation_energy_with_fermi_level_at_valence_band_top_eV": {"0": 4.55, "-2": 6.7}, "formation_energy_with_fermi_level_in_mid_gap_eV": 3.07, "growth_for_these_energies": {"favours_the_defect": "most", "chemical_potentials_from_elements_at_0_K_eV": {"Ca": -6.19, "Ti": -7.8}, "in_equilibrium_with": ["O₂ gas at 1000 K and 1 bar", "solid CaTi₂O₅ (structure by analogy)"]}}, "bader_charges": {"method": "Bader's partition of r²SCAN's density in our DFT code, on VASP's structures and spins, in units of e. They are usually much smaller than formal charges.", "by_the_cell's_charge": {"+2": {"guest": 1.57, "atom_that_it_replaces": 2.37, "nearest_neighbours": [{"element": "O", "count": 6, "mean_charge": -0.91, "in_the_perfect_crystal": -1.19}]}, "0": {"guest": 1.58, "atom_that_it_replaces": 2.37, "nearest_neighbours": [{"element": "O", "count": 6, "mean_charge": -1.09, "in_the_perfect_crystal": -1.19}]}, "−2": {"guest": 1.55, "atom_that_it_replaces": 2.37, "nearest_neighbours": [{"element": "O", "count": 6, "mean_charge": -1.18, "in_the_perfect_crystal": -1.19}]}}}, "second_code": {"method": "Our DFT code repeated the stable states in r²SCAN as single points on VASP's structures and spins, with its own PAW files and its own energies of the elements. It then searched each for a lower electronic state, with the spin free and the atoms held. The structures, the band edges, any change in a larger supercell and any hydrogen-like estimate are taken from the first calculation, so those aren't checked.", "levels_above_valence_band": {"(0/−2)": {"VASP_eV": 1.07, "dft_eV": 1.12, "difference_as_percent_of_the_gap": 1.2}}, "formation_energy_from_the_elements_in_mid_gap": {"VASP_eV": 4.82, "dft_eV": 4.69, "difference_as_percent": -2.8}, "search_by_charge": {"+2": "It found no state more than 0.05 eV lower.", "0": "It found no state more than 0.05 eV lower.", "−2": "It found no state more than 0.05 eV lower."}}}, "HSE06": {"method": {"name": "HSE06 supercell at one k-point, with the atoms relaxed from where r²SCAN left them after a search in PBEsol, and corrected for its size, with r²SCAN's changes of energy in a larger supercell of 144 atoms", "program": "Our DFT code, after the semilocal runs in VASP 6.6.1, with our own scripts for the search, the relaxations and the size correction", "known_error": "As it's run here, against 18 measured levels of s and p elements on a site (13 in Si or Ge), this method was 0.08 eV off on average, or 9% of the gap (36% at worst), and mostly too high, where guessing mid-gap is 32% off. That passed our mark. The tests of the method as it's run here weren't blind: the calculation, and our rules for which values count, were refined after results on those cases had been seen, though nothing was fitted to them."}, "values": {"host_band_gap_eV": 3.67, "stable_charges": null, "transition_levels": [{"charges": "+2/+1", "above_valence_band_eV": null, "below_conduction_band_eV": null}, {"charges": "+1/0", "above_valence_band_eV": 0.98, "below_conduction_band_eV": 2.69}, {"charges": "0/-2", "above_valence_band_eV": 1.32, "below_conduction_band_eV": 2.35}]}}, "DD-RSH-CAM": {"method": {"name": "DD-RSH-CAM supercell at one k-point, with the atoms relaxed from where r²SCAN left them after a search in PBEsol, and corrected for its size, with r²SCAN's changes of energy in a larger supercell of 144 atoms", "program": "Our DFT code, after the semilocal runs in VASP 6.6.1, with our own scripts for the search, the relaxations and the size correction", "known_error": "As it's run here, against 16 measured levels of s and p elements on a site (13 in Si or Ge), this method was 0.10 eV off on average, or 10% of the gap (42% at worst), and mostly too high, where guessing mid-gap is 31% off. That passed our mark. It gave no value for 2 more. The tests of the method as it's run here weren't blind: the calculation, and our rules for which values count, were refined after results on those cases had been seen, though nothing was fitted to them."}, "values": {"host_band_gap_eV": 4.66, "stable_charges": [1, 0, -1, -2], "further_charges_may_be_stable": true, "transition_levels": [{"charges": "+1/0", "above_valence_band_eV": 1.51, "below_conduction_band_eV": 3.15}, {"charges": "0/-1", "above_valence_band_eV": 1.85, "below_conduction_band_eV": 2.81}, {"charges": "-1/-2", "above_valence_band_eV": 1.95, "below_conduction_band_eV": 2.71}], "capture_of_a_carrier": {"charge_before": -1, "captures": "electron", "zero_phonon_line_eV": 2.71, "relaxation_energy_eV": 1.75, "mean_phonon_energy_meV": 55, "huang_rhys_factor": 31.6, "classical_barrier_to_nonradiative_capture_eV": 0.13, "emission_peak_if_radiative_eV": 0.97, "emission_width_at_300_K_eV": 0.82}}}}, "agreement": "The functionals r²SCAN and DD-RSH-CAM agree that this defect can turn negative (an acceptor level), but not on whether it can also turn positive (a donor level): in r²SCAN it is stable at a charge of 0 and −2; in DD-RSH-CAM at +1, 0, −1 and −2. A level counts here however deep it is, and needn't dope the crystal. In r²SCAN a state at a disputed charge isn't counted, so that difference may not be real. Further charges may be stable in each. The defect has no settled list of charges in HSE06. Of the levels that can be compared, (0/−2) differs most: r²SCAN and HSE06 put it 29% and 36% of the way up their gaps, and differ by 7% of the gap. Levels that aren't settled in HSE06 are left out of this comparison, and may differ more. These results aren't independent: the hybrids start from r²SCAN's structures and spins, or from each other's, and try no other charge, and r²SCAN takes HSE06's band edges.", "formation_energy_from_the_elements_in_mid_gap": {"about": "The guest comes from its element at 0 K, and any atom that it replaces returns to its own, so no compound limits their chemical potentials. The Fermi level is in the middle of HSE06's gap, and each method has its own lowest charge there. The elements have r²SCAN's structures and magnetic orders in each method, but for weak moments and moves worth under 0.05 eV, and any change that r²SCAN found in a larger supercell is added in each. Unless it's noted otherwise, the r²SCAN and rev-vdW-DF2 values are VASP's, shifted by our DFT code's difference from it on single points in r²SCAN. The HSE06 value comes from the same code and supercells as its levels, with no dispersion forces. The rev-vdW-DF2 value comes from single points in VASP on r²SCAN's structures and spins, at each charge within 0.5 eV of the lowest in r²SCAN. HSE06's and rev-vdW-DF2's formation energies haven't been checked against measurements.", "r²SCAN": {"program": "VASP, shifted towards our DFT code", "charge": -2, "energy_eV": 4.69}, "HSE06": {"no_value": "It isn't settled in this method."}, "rev-vdW-DF2": {"program": "VASP, shifted towards our DFT code", "charge": -2, "energy_eV": 4.18}, "agreement": {"on_the_sign": "they agree", "spread_eV": 0.51, "spread_as_percent_of_the_mean_size": 11}}, "explaining_quantities": {"about": "These are for the first supercell, and the charges that came out stable, except those whose energy is only an estimate. Each functional relaxes from the last one's structure, and stops once it's predicted to gain under 8 meV more (16 in r²SCAN, after its first step), so distances may be a few hundredths of an Å off its own minimum, or still the last one's. One k-point can split bonds that should be equal, by as much as 6% for a soft centre in a narrow gap, and so a splitting of that size doesn't show a real distortion. A guest's move off its site may be false too. Orbitals are Kohn–Sham ones at the supercell's one k-point, which misses the band edges, and count from that functional's own valence-band top with no correction for the cell's charge, so they aren't transition levels. The nearest atoms needn't all be bonded.", "host_band_edges_on_r²SCAN's_structure_with_the_mean_potentials_aligned": {"r²SCAN": {"valence_band_top_eV": 0.0, "conduction_band_bottom_eV": 2.51}, "HSE06": {"valence_band_top_eV": -0.63, "conduction_band_bottom_eV": 3.0}}, "host_static_permittivity_in_r²SCAN_principal_values": [27.2, 58.1, 58.1], "r²SCAN": {"moments_and_shares": "within VASP's atomic spheres", "nearest_atoms_of_the_replaced_atom_Å": {"O": [1.93, 1.93, 1.93, 1.93, 1.99, 1.99]}, "by_charge": {"+2": {"is_settled": false, "nearest_atoms_Å": {"O": [2.11, 2.15, 2.21, 2.24, 2.28, 2.4]}, "guest_off_its_site_Å": 0.1, "largest_move_of_a_host_atom_Å": 1.49, "the_cell's_moment_μB": 0, "highest_filled_orbital": {"eV": 0.02, "percent_on_the_guest": 0}, "lowest_empty_orbital": {"eV": 2.78, "percent_on_the_guest": 1}}, "0": {"nearest_atoms_Å": {"O": [2.13, 2.14, 2.21, 2.24, 2.28, 2.32]}, "guest_off_its_site_Å": 0.22, "largest_move_of_a_host_atom_Å": 0.63, "the_cell's_moment_μB": 0, "highest_filled_orbital": {"eV": -0.01, "percent_on_the_guest": 0}, "lowest_empty_orbital": {"eV": 3.01, "percent_on_the_guest": 0}}, "-2": {"no_atom_moved_in_this_functional": true, "nearest_atoms_Å": {"O": [2.12, 2.12, 2.12, 2.12, 2.27, 2.27]}, "guest_off_its_site_Å": 0.0, "largest_move_of_a_host_atom_Å": 0.28, "the_cell's_moment_μB": 0, "highest_filled_orbital": {"eV": -0.05, "percent_on_the_guest": 0}, "lowest_empty_orbital": {"eV": 2.99, "percent_on_the_guest": 0}}}}, "HSE06": {"moments_and_shares": "Hirshfeld's and Voronoi's, in our DFT code", "nearest_atoms_of_the_replaced_atom_Å": {"O": [1.94, 1.94, 1.93, 1.93, 1.98, 1.98]}, "by_charge": {"+2": {"is_settled": false, "nearest_atoms_Å": {"O": [2.11, 2.13, 2.19, 2.22, 2.29, 2.4]}, "guest_off_its_site_Å": 0.07, "largest_move_of_a_host_atom_Å": 1.48, "the_cell's_moment_μB": 0, "highest_filled_orbital": {"eV": 0.02, "percent_on_the_guest": 0}, "lowest_empty_orbital": {"eV": 4.22, "percent_on_the_guest": 0}}, "+1": {"is_settled": false, "nearest_atoms_Å": {"O": [2.13, 2.14, 2.17, 2.22, 2.3, 2.52]}, "guest_off_its_site_Å": 0.15, "largest_move_of_a_host_atom_Å": 0.77, "the_cell's_moment_μB": 1, "moment_on_the_guest_μB": 0.01, "highest_filled_orbital": {"eV": -0.08, "percent_on_the_guest": 0}, "lowest_empty_orbital": {"eV": 2.16, "percent_on_the_guest": 0}}, "0": {"is_settled": false, "nearest_atoms_Å": {"O": [2.13, 2.14, 2.2, 2.23, 2.3, 2.32]}, "guest_off_its_site_Å": 0.18, "largest_move_of_a_host_atom_Å": 0.62, "the_cell's_moment_μB": 0, "highest_filled_orbital": {"eV": -0.03, "percent_on_the_guest": 0}, "lowest_empty_orbital": {"eV": 4.22, "percent_on_the_guest": 0}}, "-2": {"is_settled": false, "nearest_atoms_Å": {"O": [2.14, 2.14, 2.14, 2.14, 2.27, 2.27]}, "guest_off_its_site_Å": 0.0, "largest_move_of_a_host_atom_Å": 0.29, "the_cell's_moment_μB": 0, "highest_filled_orbital": {"eV": -0.08, "percent_on_the_guest": 0}, "lowest_empty_orbital": {"eV": 4.18, "percent_on_the_guest": 0}}}}, "DD-RSH-CAM": {"moments_and_shares": "Hirshfeld's and Voronoi's, in our DFT code", "nearest_atoms_of_the_replaced_atom_Å": {"O": [1.94, 1.94, 1.94, 1.94, 1.96, 1.96]}, "by_charge": {"+2": {"is_settled": false, "nearest_atoms_Å": {"O": [2.12, 2.12, 2.19, 2.22, 2.3, 2.41]}, "guest_off_its_site_Å": 0.04, "largest_move_of_a_host_atom_Å": 1.48, "the_cell's_moment_μB": 0, "highest_filled_orbital": {"eV": 0.01, "percent_on_the_guest": 0}, "lowest_empty_orbital": {"eV": 5.2, "percent_on_the_guest": 0}}, "+1": {"nearest_atoms_Å": {"O": [2.13, 2.14, 2.16, 2.22, 2.29, 2.55]}, "guest_off_its_site_Å": 0.11, "largest_move_of_a_host_atom_Å": 0.74, "the_cell's_moment_μB": 1, "moment_on_the_guest_μB": 0.0, "highest_filled_orbital": {"eV": -0.08, "percent_on_the_guest": 0}, "lowest_empty_orbital": {"eV": 3.38, "percent_on_the_guest": 0}}, "0": {"nearest_atoms_Å": {"O": [2.14, 2.15, 2.18, 2.22, 2.29, 2.34]}, "guest_off_its_site_Å": 0.14, "largest_move_of_a_host_atom_Å": 0.58, "the_cell's_moment_μB": 0, "highest_filled_orbital": {"eV": -0.08, "percent_on_the_guest": 0}, "lowest_empty_orbital": {"eV": 5.2, "percent_on_the_guest": 0}}, "-1": {"nearest_atoms_Å": {"O": [2.16, 2.16, 2.16, 2.16, 2.28, 2.32]}, "guest_off_its_site_Å": 0.07, "largest_move_of_a_host_atom_Å": 0.43, "the_cell's_moment_μB": 1, "moment_on_the_guest_μB": 0.01, "highest_filled_orbital": {"eV": -0.08, "percent_on_the_guest": 0}, "lowest_empty_orbital": {"eV": 4.02, "percent_on_the_guest": 2}}, "-2": {"nearest_atoms_Å": {"O": [2.15, 2.15, 2.15, 2.15, 2.26, 2.26]}, "guest_off_its_site_Å": 0.0, "largest_move_of_a_host_atom_Å": 0.3, "the_cell's_moment_μB": 0, "highest_filled_orbital": {"eV": -0.07, "percent_on_the_guest": 0}, "lowest_empty_orbital": {"eV": 5.16, "percent_on_the_guest": 0}}}}}, "structure": {"host": {"relaxed_in": "r²SCAN", "relaxed_by": "our DFT code", "origin_choice": 2, "cell": {"a": 3.778, "c": 9.58}, "sites": [["Ti", "4a", 0, 0.75, 0.125], ["O", "8e", 0, 0.25, 0.0823]], "starting_structure": "a measured one from the Crystallography Open Database"}, "defect_in_r²SCAN": {"supercell_vectors_Å": [[0.0, 0.0, 9.58], [-7.555, 7.555, 0.0], [-9.444, -1.889, 4.79]], "the_16_nearest_atoms_from_the_guest_by_charge_Å": {"+2, not settled": [["O", -2.03, 0.14, 0.55], ["O", 0.22, 2.08, -0.5], ["O", 0.05, -0.02, -2.21], ["O", 0.08, 0.1, 2.24], ["O", 2.1, -0.74, 0.51], ["O", 1.52, -1.84, -0.2], ["Ti", -1.9, 0.13, 2.43], ["Ti", 0.03, 1.97, -2.39], ["Ti", 1.86, 0.05, 2.57], ["Ti", 0.04, -1.77, -2.69], ["O", 1.94, -3.18, 0.28], ["O", -1.83, -1.77, 2.8], ["Ti", -3.8, 0.11, 0.05], ["Ti", 0.11, 3.87, -0.04], ["Ti", -0.03, -3.87, 0.04], ["O", -1.87, -1.85, -2.84]], "0": [["O", -2.02, 0.2, 0.64], ["O", 2.05, 0.03, 0.61], ["O", 0.06, 2.17, -0.41], ["O", 0.03, 0.23, -2.23], ["O", 0.08, -2.16, -0.73], ["O", 0.03, 0.11, 2.32], ["Ti", 0.03, -1.5, -2.67], ["Ti", 1.88, 0.08, 2.47], ["Ti", -1.84, 0.23, 2.51], ["Ti", 0.01, 2.16, -2.3], ["O", 0.06, -3.3, -1.7], ["O", -1.84, -1.7, -2.79], ["Ti", -3.79, 0.19, 0.14], ["Ti", 3.82, 0.15, 0.14], ["O", 1.95, -1.74, -2.79], ["Ti", 0.06, -3.83, 0.28]], "-2": [["O", -0.05, 2.04, -0.56], ["O", 2.04, -0.01, 0.57], ["O", -2.04, 0.03, 0.56], ["O", 0.01, -2.04, -0.56], ["O", 0.0, 0.0, -2.27], ["O", 0.0, 0.0, 2.27], ["Ti", -0.01, 1.86, -2.44], ["Ti", 1.87, -0.01, 2.44], ["Ti", -1.88, 0.0, 2.44], ["Ti", 0.01, -1.88, -2.44], ["Ti", 0.01, -3.81, -0.05], ["Ti", 3.81, -0.01, 0.06], ["Ti", -0.01, 3.81, -0.06], ["Ti", -3.81, 0.01, 0.05], ["O", 1.86, 1.93, -2.81], ["O", -1.93, -1.86, 2.81]]}}}, "notes": {"on all the methods": ["Charges from +2 to −2 were calculated, in a supercell of 72 atoms whose images lie 9.6 Å apart. There, at one mean-value k-point, away from Γ, VASP relaxed 78 defect structures with PBEsol, and then, with r²SCAN, the best at each charge that the defect held. A relaxation stops, often at its first step in the second functional, once it is predicted to gain under 4 meV more in the first or 8 meV in the second (16 after its first step), and that gain is counted. One that runs out of steps may have up to 50 meV left. The size correction (after Kumagai and Oba) uses a static permittivity of 27 to 58 by axis. Of the structures in PBEsol, 40 began from random distortions, at charges of +2, +1, 0 and −2, and 34 of these came to no usable end. Where PBEsol left other forms near the best there, the lowest few were relaxed in r²SCAN too. Last, at 0, eleven in PBEsol began with two of the host's O atoms joined, which led to a lower state at a charge of +1 and 0. That stage, with its finds carried to nearby charges, lowered the first supercell's own state by 0.13 eV at +1 and 0.37 eV at 0.", "This Ca has no valence electron left to give once the defect's charge is −2, so at 0 and +2 the further holes are on the host's atoms.", "Only the nearest neighbours are listed, so longer bonds may be left out.", "Every value leaves out spin–orbit coupling, which in r²SCAN hardly changes the host's gap.", "The host was relaxed with its symmetry kept. On a coarser k-mesh that both codes took, VASP's gap with the supercell's PAW files differs from our DFT code's in HSE06 by −0.082 eV (−2.3%), and in DD-RSH-CAM by −0.095 eV (−2.1%). The conduction-band bottom is set by our DFT code's gap, so depths below it from VASP's cells would change by as much against VASP's own.", "DD-RSH-CAM's share of exact exchange comes from the electronic permittivity in r²SCAN, and wasn't made self-consistent. Fitted to the screening in the random-phase approximation on r²SCAN's bands, its inverse range is 1.39 Å⁻¹.", "The search can still miss a lower structure. In 91 settled defects of a random sample, twelve further random starting structures at each charge that they held lowered the least energy at some Fermi level by over 0.1 eV in 11, in r²SCAN's first supercell. The median of those falls was 0.4 eV (17% of the gap), and the largest 1.9 eV. Counting unstable charges too, 27 of 424 states fell by over 0.1 eV. This record's values include no such further random structures.", "At a charge of +1 and 0, the search's last stage replaced its earlier state, for a gain of under 0.5 eV. That earlier state could still be the lower in a larger supercell or a hybrid.", "To scale any error here, 0.1 eV is 2.8% of this crystal's gap in HSE06. The tests and other runs of ours that the methods' notes cite mostly used earlier builds of the programs."], "on r²SCAN": ["Aligned by the mean electrostatic potential, HSE06's valence-band top lies 0.63 eV below r²SCAN's, and its conduction-band bottom 0.49 eV above r²SCAN's, whose gap is 2.51 eV with the supercell's settings. Unless it is said below, a deep level stays put while those edges move, so its depth changes by that edge's shift.", "With r²SCAN, VASP also relaxed the states that are stable or nearly so in a larger supercell, of 144 atoms whose images lie 12.2 Å apart, and corrected them likewise. That changed their energies by −0.05 eV at +2, −0.07 eV at +1, −0.07 eV at 0, +0.04 eV at −1 with the hole trapped and +0.06 eV at −2. The results include those changes, while the structures and the relaxation that follows a capture are the first cell's. Any other charge takes the change of the nearest one that was repeated without a trapped carrier. Counting from the valence-band top, the first cell alone gave (+2/0) at 0.88 eV; (0/−2) at 1.01 eV. Not all of that is settled.", "The level (0/−2) takes more than one electron at once (negative U), and there the charge −1 lies 0.20 eV higher with its hole self-trapped (and its self-interaction taken out).", "At a charge of −2, it has 6 O at 2.12 to 2.27 Å, where Ti had 6 O at 1.93 to 1.99 Å. At a charge of 0, it has 6 O at 2.13 to 2.32 Å, where Ti had 6 O at 1.93 to 1.99 Å, and two O have formed a bond of 1.50 Å. At a charge of +2, it has 6 O at 2.11 to 2.40 Å, where Ti had 6 O at 1.93 to 1.99 Å, and one O atom has moved 1.5 Å off its site, and two O have formed a bond of 1.44 Å.", "The following capture's numbers are only for information, and aren't settled, since the energy of one of its two charges isn't. At a charge of +2 the defect can capture an electron from the conduction-band bottom, which frees 2.70 eV. Its luminescence isn't settled, since with the atoms held the charge of +1 didn't stay on the defect, so these numbers are only for information. The atoms then rearrange, by 9.3 amu^½ Å in mass-weighted distance, and give 2.67 eV to phonons, so the emission peaks at 0.03 eV. Of that relaxation, 0.13 eV is the correction for the cell's size, mostly for the ions' polarisation beyond it. The motion and its forces are only those within the cell. An atom moves by 1.5 Å or more, even to the nearest copy of the final structure. By the forces that set off that motion, the phonons' mean energy is 28 meV, and so the Huang–Rhys factor is 94. That makes the band 0.65 eV wide at half its height in the cold, and 0.92 eV at 300 K. The two states' parabolas cross 0.00 eV up, which is the classical barrier to capture without light. Any error in HSE06's gap passes into these energies. This capture is at the level (+2/+1), 0.93 eV above the valence-band top and 2.70 eV below the conduction-band bottom. That isn't among the levels above, since the state at a charge of +1 misses being stable by 0.07 eV where it comes nearest. In that state, with one unpaired electron and 81% of the atoms' spin on two O, it has 6 O at 2.12 to 2.45 Å, where Ti had 6 O at 1.93 to 1.99 Å, and one O atom has moved 0.8 Å away from the defect's site, and two O have formed a bond of 1.36 Å.", "At a charge of +2, but for the move of the valence-band top to HSE06's, holes are bound hardly more deeply than a lone one is in the perfect crystal, if at all. So that charge isn't counted. But it may be real, since it has a new bond between the host's own O atoms, which in r²SCAN came out 0.57 eV lower than the lowest that we found in the perfect crystal. Whether a charge more positive than 0 is stable isn't known, since that turns on an energy that this method can't give.", "These numbers aren't settled, and are only for information. With the Fermi level at the valence-band top, the formation energy came out at 2.82 eV at a charge of +2 and 3.75 eV at +1. Counted from the valence-band top, the runs put the level (+2/0) at 0.87 eV.", "With the Fermi level at the valence-band top, the formation energy is 5.83 eV at a charge of −1. By these runs that charge is never stable.", "O₂ is taken as no richer than at 1000 K and 1 bar, and all else is at 0 K. With the Fermi level less than 0.28 eV below the conduction-band bottom its energy is below zero, so it would form until it had pushed the Fermi level back.", "In such a compound of Ti, HSE06's gap may be too wide as well as too narrow, and the levels' depths err with it. The edges' error also passes into the formation energies of charged states, and of those with a shallow or localised carrier.", "The chemical potentials rest on energies at 0 K in r²SCAN, by our DFT code, of the elements, the host and any competing phases, each relaxed within its symmetry and searched for lower magnetic states in small cells. Those phases were picked from lists of known and predicted crystals by earlier calculations and learned potentials' estimates, so one may have been missed. Unmeasured cells that seem to be only the host with a little of the guest weren't counted.", "The potentials depend on a compound of which our lists have no measured structure. If it isn't really so stable, the defect would usually cost less.", "Between the charges +2 and 0 this Ca's Bader charge changes by only 0.01 e, so the carriers that make that difference probably lie mostly on the host's atoms.", "Between the charges 0 and −2 this Ca's Bader charge changes by only 0.03 e, so the carriers that make that difference probably lie mostly on the host's atoms."], "on HSE06": ["Our DFT code then relaxed the perfect cell and five of the defect's structures in HSE06, on the same lattice. The perfect cell's atoms moved by up to 0.01 Å, which gained 0.06 eV, and the defect's structures were given the same moves beforehand. The valence-band top and the gap of 3.67 eV are HSE06's by our DFT code for the crystal's own cell, whose atoms were relaxed likewise, but on a k-mesh and with its symmetry kept. That widened the gap by 0.04 eV.", "The study in r²SCAN has these doubts. At a charge of +2, but for the move of the valence-band top to HSE06's, holes are bound hardly more deeply than a lone one is in the perfect crystal, if at all. So that charge isn't counted. But it may be real, since it has a new bond between the host's own O atoms, which in r²SCAN came out 0.57 eV lower than the lowest that we found in the perfect crystal. Whether a charge more positive than 0 is stable isn't known, since that turns on an energy that this method can't give. The hybrid started only from its structures, so a level beside a charge of +2 isn't settled here either.", "At each structure's end our DFT code searched for a lower electronic state, with the net spin free. The atoms were held in that search, so it can miss a state that is lower only once they have moved. For the states that count it found none more than 0.03 eV lower.", "With r²SCAN, VASP also relaxed the states that are stable or nearly so in a larger supercell, of 144 atoms whose images lie 12.2 Å apart, and corrected them likewise. That changed their energies by −0.05 eV at +2, −0.07 eV at +1, −0.07 eV at 0, +0.04 eV at −1 and +0.06 eV at −2. HSE06 wasn't run in that cell, and its energies at those charges are given the same changes. Any other charge takes the change of the nearest one that was repeated without a trapped carrier. Where its own hole is spread and not trapped, that state takes the change of the one without it.", "As the Fermi level rises through the gap, the defect's charge seems to go from +2 to +1, then 0, then −2. (+2/+1) isn't settled, and came out 0.90 eV above the valence-band top and 2.77 eV below the conduction-band bottom. (+1/0) lies 0.98 eV above the valence-band top and 2.69 eV below the conduction-band bottom. (0/−2) lies 1.32 eV above the valence-band top and 2.35 eV below the conduction-band bottom. It takes more than one electron at once (negative U), and there the charge −1 lies 0.21 eV higher.", "Counting from the valence-band top, the study from r²SCAN's energies, in HSE06's gap of 3.63 eV on r²SCAN's structure, has (+2/0) at 0.87 eV; (0/−2) at 1.07 eV. Not all of that study's levels are settled.", "At a charge of −2, it has 6 O at 2.14 to 2.27 Å, where Ti had 6 O at 1.94 to 1.97 Å. At a charge of 0, it has 6 O at 2.13 to 2.32 Å, where Ti had 6 O at 1.94 to 1.97 Å, and two O have formed a bond of 1.46 Å. At a charge of +1, with one unpaired electron and 93% of the atoms' spin on two O, it has 6 O at 2.13 to 2.52 Å, where Ti had 6 O at 1.94 to 1.97 Å, and one O atom has moved 0.8 Å away from the defect's site, and two O have formed a bond of 1.31 Å. At a charge of +2, it has 6 O at 2.11 to 2.40 Å, where Ti had 6 O at 1.94 to 1.97 Å, and one O atom has moved 1.5 Å off its site, and two O have formed a bond of 1.40 Å.", "The defect's own relaxation in HSE06 gained 0.20 eV at +2, 0.12 eV at +1, 0.07 eV at 0, 0.06 eV at −1 and 0.04 eV at −2.", "The following capture's numbers are only for information, and aren't settled, since one of its two states isn't counted as stable. At a charge of 0 the defect can capture an electron from the conduction-band bottom, which frees 2.14 eV. Its luminescence isn't settled, since with the atoms held the charge of −1 didn't stay on the defect, so these numbers are only for information. The atoms then move, by 5.8 amu^½ Å in mass-weighted distance, and give 2.77 eV to phonons, which is more than that, so it gives off no light. Of that relaxation, 0.11 eV is the correction for the cell's size, mostly for the ions' polarisation beyond it. The motion and its forces are only those within the cell. By the forces that set off that motion, the phonons' mean energy is 9 meV, and so the Huang–Rhys factor is 304. The two states' parabolas cross 0.04 eV up, which is the classical barrier to capture without light. Any error in HSE06's gap passes into these energies. This capture is at the level (0/−1), 1.54 eV above the valence-band top and 2.14 eV below the conduction-band bottom. That isn't among the levels above, since the state at a charge of −1 misses being stable by 0.21 eV where it comes nearest. In that state, with one unpaired electron and 82% of the atoms' spin on one O, it has 6 O at 2.15 to 2.34 Å, where Ti had 6 O at 1.94 to 1.97 Å.", "In such a compound of Ti, HSE06's gap may be too wide as well as too narrow, and the levels' depths err with it.", "The search can miss holes that are trapped on separate anions, and the hybrid was given a further start for them only where its notes say so, on one choice of atoms. So a state with several holes may lie lower than any here, by some tenths of an eV or more, which would move or add levels on the valence band's side.", "At a charge of +2, some of the holes are in a bond between the host's own O atoms. In HSE06 the lowest such bond that we found in the perfect crystal, calculated likewise, has its own level (+2/0) 0.83 eV above the valence-band top. The perfect crystal wasn't tried with several such bonds, which may attract each other, so a level at which a second one forms may still be the host's."], "on DD-RSH-CAM": ["Our DFT code then relaxed the perfect cell and five of the defect's structures in DD-RSH-CAM, on the same lattice. The perfect cell's atoms moved by up to 0.02 Å, which gained 0.19 eV, and the defect's structures were given the same moves beforehand. The valence-band top and the gap of 4.66 eV are DD-RSH-CAM's by our DFT code for the crystal's own cell, whose atoms were relaxed likewise, but on a k-mesh and with its symmetry kept. That widened the gap by 0.09 eV. DD-RSH-CAM's share of exact exchange falls from 100% at short range to 17% at long range, which is the inverse of the crystal's electronic permittivity, and is half way between at 0.3 Å. Where a band edge is made of d levels whose shell isn't full, DD-RSH-CAM's gap can be far too wide: by 1 to 3 eV in the monoxides from MnO to NiO (Liu et al., 2020, J. Phys.: Condens. Matter 32, 015502). In our tests it is 0.7 eV too wide in TiO₂, whose shell is empty, and in LiCoO₂, whose cobalt has no moment, it is 6.5 eV where HSE06 gives 4.2.", "The study in r²SCAN has these doubts. At a charge of +2, but for the move of the valence-band top to HSE06's, holes are bound hardly more deeply than a lone one is in the perfect crystal, if at all. So that charge isn't counted. But it may be real, since it has a new bond between the host's own O atoms, which in r²SCAN came out 0.57 eV lower than the lowest that we found in the perfect crystal. Whether a charge more positive than 0 is stable isn't known, since that turns on an energy that this method can't give. The hybrid started only from its structures, so a level beside a charge of +2 isn't settled here either.", "At a charge of +2, some of the holes are in a bond between the host's own O atoms. In DD-RSH-CAM the lowest such bond that we found in the perfect crystal, calculated likewise, has its own level (+2/0) 1.30 eV above the valence-band top. The defect's state in DD-RSH-CAM lies only 0.09 eV lower than it would with such holes in such bonds far away, so they are taken as the host's, and that method counts no charge from +2 up. Whether a charge more positive than +1 is stable isn't known.", "At each structure's end our DFT code searched for a lower electronic state, with the net spin free. The atoms were held in that search, so it can miss a state that is lower only once they have moved. For the states that count it found none more than 0.03 eV lower.", "With r²SCAN, VASP also relaxed the states that are stable or nearly so in a larger supercell, of 144 atoms whose images lie 12.2 Å apart, and corrected them likewise. That changed their energies by −0.05 eV at +2, −0.07 eV at +1, −0.07 eV at 0, +0.04 eV at −1 and +0.06 eV at −2. DD-RSH-CAM wasn't run in that cell, and its energies at those charges are given the same changes. Any other charge takes the change of the nearest one that was repeated without a trapped carrier. Where its own hole is spread and not trapped, that state takes the change of the one without it.", "As the Fermi level rises through the gap, the defect's charge seems to go from +2 to +1, then 0, then −1, then −2. (+2/+1) isn't settled, and came out 1.17 eV above the valence-band top and 3.49 eV below the conduction-band bottom. (+1/0) lies 1.51 eV above the valence-band top and 3.15 eV below the conduction-band bottom. (0/−1) lies 1.85 eV above the valence-band top and 2.81 eV below the conduction-band bottom. (−1/−2) lies 1.95 eV above the valence-band top and 2.71 eV below the conduction-band bottom.", "Counting from the valence-band top, the study from r²SCAN's energies, in HSE06's gap of 3.6 eV, has (+2/0) at 0.87 eV; (0/−2) at 1.07 eV. That puts (+2/0) 2.77 eV and (0/−2) 2.56 eV below HSE06's conduction-band bottom. Not all of that study's levels are settled.", "At a charge of −2, it has 6 O at 2.15 to 2.26 Å, where Ti had 6 O at 1.94 to 1.96 Å. At a charge of −1, with one unpaired electron and 85% of the atoms' spin on one O, it has 6 O at 2.16 to 2.32 Å, where Ti had 6 O at 1.94 to 1.96 Å. At a charge of 0, it has 6 O at 2.14 to 2.34 Å, where Ti had 6 O at 1.94 to 1.96 Å, and two O have formed a bond of 1.45 Å. At a charge of +1, with one unpaired electron and 96% of the atoms' spin on two O, it has 6 O at 2.13 to 2.55 Å, where Ti had 6 O at 1.94 to 1.96 Å, and one O atom has moved 0.7 Å away from the defect's site, and two O have formed a bond of 1.30 Å. At a charge of +2, it has 6 O at 2.12 to 2.41 Å, where Ti had 6 O at 1.94 to 1.96 Å, and one O atom has moved 1.5 Å off its site, and two O have formed a bond of 1.38 Å.", "The defect's own relaxation in DD-RSH-CAM gained 0.42 eV at +2, 0.22 eV at +1, 0.14 eV at 0, 0.11 eV at −1 and 0.07 eV at −2.", "At a charge of −1 the defect can capture an electron from the conduction-band bottom, which frees 2.71 eV. The atoms then move, by 2.9 amu^½ Å in mass-weighted distance, and give 1.75 eV to phonons, so the emission peaks at 0.97 eV. Of that relaxation, 0.31 eV is the correction for the cell's size, mostly for the ions' polarisation beyond it. The motion and its forces are only those within the cell. By the forces that set off that motion, the phonons' mean energy is 55 meV, and so the Huang–Rhys factor is 32. That makes the band 0.73 eV wide at half its height in the cold, and 0.82 eV at 300 K. The two states' parabolas cross 0.13 eV up, which is the classical barrier to capture without light. Any error in DD-RSH-CAM's gap passes into these energies. Stiff modes rule the phonons' mean energy, so the Huang–Rhys factor is a lower bound. This hybrid's light, as it's calculated here, wasn't checked against measurement.", "The charge −1 is stable by only 0.05 eV, which is within this method's error, so it may not be stable at all.", "The search can miss holes that are trapped on separate anions, and the hybrid was given a further start for them only where its notes say so, on one choice of atoms. So a state with several holes may lie lower than any here, by some tenths of an eV or more, which would move or add levels on the valence band's side."]}, "run_times": ["HSE06 single point, with a search for lower states, in our DFT code, 2 runs (72 atoms): 349 to 588 s each on 8 vCPUs (AMD EPYC, Intel Xeon).", "HSE06 relaxation, with a search for lower states, in our DFT code, 6 runs (72 atoms): 170 to 2,050 s each on 8 vCPUs (AMD EPYC, Intel Xeon).", "HSE06 band edges of the host in our DFT code (6 atoms): 8 s on 16 vCPUs (AMD EPYC).", "HSE06 relaxation of the host's own cell in our DFT code (6 atoms): 70 s on 8 vCPUs (Intel Xeon).", "HSE06 band edges of the host in our DFT code (6 atoms): 18 s on 8 vCPUs (AMD EPYC).", "DD-RSH-CAM single point, with a search for lower states, in our DFT code, 2 runs (72 atoms): 387 to 396 s each on 8 vCPUs (AMD EPYC, Intel Xeon).", "DD-RSH-CAM relaxation, with a search for lower states, in our DFT code, 6 runs (72 atoms): 197 to 2,878 s each on 8 vCPUs (AMD EPYC, Intel Xeon).", "DD-RSH-CAM band edges of the host in our DFT code (6 atoms): 13 s on 16 vCPUs (AMD EPYC).", "DD-RSH-CAM relaxation of the host's own cell in our DFT code (6 atoms): 35 s on 8 vCPUs (AMD EPYC).", "DD-RSH-CAM band edges of the host in our DFT code (6 atoms): 32 s on 8 vCPUs (AMD EPYC).", "HSE06 single point of a reference in our DFT code, 2 runs (1 to 2 atoms): 13 to 37 s each on 8 vCPUs (AMD EPYC).", "r²SCAN single point, with a search for lower states, in our DFT code, 4 runs (72 atoms): 30 to 170 s each on 8 vCPUs (AMD EPYC, Intel Xeon).", "r²SCAN single point of a reference in our DFT code, 2 runs (1 to 2 atoms): 3 to 6 s each on 8 vCPUs (AMD EPYC).", "G₀W₀ of the host in our DFT code (6 atoms): 8 s on 16 vCPUs (AMD EPYC).", "G₀W₀ of a doped supercell in our DFT code, 2 runs (72 atoms): 131 to 144 s each on 16 vCPUs (AMD EPYC, Intel Xeon)."]}